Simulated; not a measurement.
{"formula": "K6MnSe4", "space_group": "P6_3mc", "property": "altermagnetism and spin splitting", "method": {"name": "r²SCAN+rVV10", "program": "dft", "known_error": "Its classing of a given order agreed with a second analysis for all 137 antiferromagnets in our tests, and r²SCAN overstated the largest splitting by 40% in the one metal that we set against photoemission (Yang et al., arXiv:2405.12575)."}, "notes": ["These values belong to the calculated collinear order, which may well not be the real one, and another order would have others.", "In the calculated order, spins are opposed in all of the Mn–Mn pairs at 7.08 Å and in none at 7.83 Å. The real crystal's pattern can be another.", "The remaining notes are on the crystal's structure and ground state.", "Without a U, the gap in r²SCAN+rVV10 of a compound with moments on an open d shell can be several times too narrow.", "r²SCAN+rVV10 can choose the wrong magnetic order, or give one to a crystal that really has none."], "values": {"is_altermagnet": true, "largest_spin_moment_within_a_sphere_μB": 4.29, "wave_type": "g", "mean_splitting_in_the_top_1_eV_of_filled_states_eV": 0.002, "mean_splitting_in_the_bottom_1_eV_of_empty_states_eV": 0.002, "largest_splitting_in_those_filled_states_eV": 0.022, "is_clearly_below_other_sorts_of_order": false, "best_other_order_less_best_altermagnet_meV_per_magnetic_atom": 0.1}, "structure": {"cell": {"a": 10.207, "c": 7.835}, "sites": [["K", "6c", 0.1472, 0.8528, 0], ["K", "6c", 0.4732, 0.5268, 0.3186], ["Mn", "2b", "1/3", "2/3", 0.7016], ["Se", "2b", "1/3", "2/3", 0.0299], ["Se", "6c", 0.1948, 0.8052, 0.601]], "relaxed_in": "r²SCAN+rVV10", "starting_structure": "a measured one from the Crystallography Open Database"}, "ground_state": {"method": "r²SCAN+rVV10", "program": "dft", "energy_above_hull_meV_per_atom": 0, "magnetic_order": "antiferromagnetic"}, "notes_on_the_results": {"notes": ["It is an altermagnet, of g-wave type. No translation or inversion takes one spin's atoms to the other's, but a sixfold screw rotation does. So the two spins' bands are split, with a sign that changes across four surfaces through Γ. Of the orders that were searched, the best that isn't an altermagnet lies within 0.5 meV per Mn of it, which is too close to rank. That compares the best order of each sort on the structure and k-points of the search's rougher runs, and so leaves out what each gains by relaxing. An order that alternates from cell to cell is no altermagnet. For each of the 3 distinct ways to double the cell, the one that is most like this order was also run, with no atom moved from this order's own relaxed structure. The lowest of those, which alternates across the (100) planes, lies within 0.5 meV per Mn of it, which is too close to rank. The energy that is given for the best other order counts the lowest of the doubled cells too.", "The splittings leave out spin–orbit coupling, and are between each band and the same band of the other spin at its k-point. A mean splitting is over a mesh of 251 k-points that is skewed to keep off the planes where symmetry allows no splitting. The largest splitting found in the top 1 eV of the filled states is 0.022 eV, between −0.93 and −0.91 eV from the valence top, at a point near k = (0.25, 0, 0.17). Bands are paired in order of energy, which understates a splitting where they cross. Here k is in the reciprocal axes of the conventional cell.", "The remaining notes are on the crystal's structure and ground state.", "The spins lie 7.1 Å or more apart and hardly couple, so they would be paramagnetic at all but the lowest temperatures."]}, "run_times": {"this_property": ["r²SCAN+rVV10 single point with band energies (22 atoms, 80 k-points, bands at 125 k-points, spin-polarised): 2.5 min on 16 vCPUs (AMD EPYC).", "r²SCAN+rVV10 single point, 4 runs (spin-polarised): from 34 s (22 atoms, 4×4×4 k-mesh) to 66 s (44 atoms, 32 k-points) on 16 vCPUs (AMD EPYC), summing to 3.3 min.", "Together these used 92 vCPU-minutes."]}}